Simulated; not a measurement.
{"title": "Selective deposition: binding and first reactions of HfI₄ [hafnium tetraiodide] on amorphous TiO₂ with 4.1 OH per nm²", "notation": "A star marks what is bound to the surface.", "series": [{"series": "Selective deposition: HfI₄ [hafnium tetraiodide] on each surface", "what_changes": "the surface"}, {"series": "Selective deposition: each precursor on amorphous TiO₂ with 4.1 OH per nm²", "what_changes": "the precursor"}], "method": {"slab": "The slab is a free film of fixed area, which a learned potential quenched from the melt and r²SCAN+rVV10 relaxed. Its lower part is held, and its back is bare. r²SCAN+rVV10 chose the places of three split water molecules on top, and found none of the potential's annealed forms lower. For this record DFT relaxed all but the 47 held atoms of the slab's 117 (Ti₃₆H₆O₇₅), in a periodic cell of 13.00 by 13.00 Å at 120° (1.46 nm²) that is 30 Å high.", "dft": "Plane-wave PAW DFT, with a cutoff of 540 eV (around which the plane waves fade out), the Γ point alone, Gaussian smearing of 0.01 eV and a dipole correction. Each gas is one molecule in a box, at the same cutoff. Structures were converged on r²SCAN+rVV10's own forces, to 0.03 eV/Å unless a doubt says otherwise, by our optimiser, in which a learned potential only chooses the next point. Each energy is then a single point with a search for lower electronic states, magnetic ones included. The values in HSE06-D3(BJ), optB88-vdW, rev-vdW-DF2 and ωB97M-V are such single points on r²SCAN+rVV10's structures, and not those methods' own minima or saddles.", "search_for_poses": "Poses of the whole molecule were proposed by the learned potential PET-MAD-S 1.6.0 and another learned potential, from 208 starts and by brief heating. DFT relaxed 6 of the lowest. The bound state is the lowest that stayed whole, of those and of the reactions' own starts, and a lower one may exist.", "search_for_reactions": "The sorts of reaction were chosen by rule, from the molecule's groups and the face's sites. Each was searched with the potential PET-MAD (PET-MAD-S 1.6, learned from r²SCAN without spin), with D3(BJ) added, from many docked starts at a few sites of each kind and from the lowest poses, by climbing from half-made bonds and by driving them. A second search with a learned potential proposed further paths. DFT followed the likeliest paths of the likeliest sorts, going by their tops and by how firmly their products are held. A product is its own path's, and a lower one may lie at another site. A saddle has a negative curvature in DFT, and was followed down on both sides. No barrier was searched for between the gas, the bound state and a path's own start. A lower path, or another reaction altogether, may exist.", "warnings": "The optimiser's points go through the program's interface for dynamics, which can warn of a trajectory's energy whenever the search jumps to an unrelated structure. A real change of electronic state at a given structure shows against its single point, and is then listed as a doubt.", "states": "All of these are r²SCAN+rVV10's, unless a key names another method. An atom's number is its place in the cell, and a bonded neighbour is any atom within about 1.3 times the sum of the covalent radii, which at a saddle can be a mere contact. Energies count from the surface before the step, with any arriving gas far away. An imaginary wavenumber is from DFT's curvature along a direction that the optimiser's model gave, so its size is a lower limit. A slab's gap and edges are those of the whole thin slab at its k-points, surface states and underside included, so they aren't the material's own. Where a molecule has no bound empty level, its LUMO is a state of its box. The dipole is the whole cell's, and is positive where its positive end is on top. Lists of vibrations hold the other atoms still, and so can give a smaller imaginary one. Positions are those of the molecule and the atoms that hold it, with the vacuum along +z."}, "known_errors": ["This method's transition states missed our check against measurements: r²SCAN+rVV10 put 18 of 19, mostly of small molecules on silicon and metals, lower against the gas than experiments do, and was off by 0.38 eV on average (76% of their mean size, or 3.7 decades in a rate at 250 °C), and rev-vdW-DF2 by 0.30 eV (59%). A second check judged r²SCAN+rVV10's mean errors by pass marks that we fixed beforehand. Its measurements are mostly of small molecules, and its desorptions mostly of weakly bound ones, near 200 K. The 55 free-energy barriers to desorption from metals were 22% off, mostly too high, which passes, but is no better than guessing one value for all (rev-vdW-DF2 was 30% off, mostly too low, and misses). Without Au and Ag r²SCAN+rVV10's error is 32%, which would miss. The 31 on bare oxides and graphite were 18% off, which passes (rev-vdW-DF2 was 29% off, and misses). The 20 prefactors of desorption were 1.5 decades off, mostly too high, which only just passes, but is no better than guessing one value for all. The 16 free-energy barriers to a first reaction on metals were 26% off, mostly too low, which misses (rev-vdW-DF2 was 26% off, mostly too low, and misses). The 14 free-energy barriers to a layer's decomposition on metals were 51% off, mostly too high, which misses, and is no better than guessing one value for all (rev-vdW-DF2 was 50% off, and misses). The worst was four times too high, in a perfect layer that left its fragments no free site, and 3 more layers gave no value. The 10 chances that a precursor reacts at a collision were 4.2 decades off, too high in 8, which misses, and is no better than guessing one value for all (rev-vdW-DF2 was 4.0 decades off, too high in 8, and misses). About half of those references are our estimates from the dose that saturates a face, whereas the calculation is for its best site. The 12 chances that H₂ or CH₄ reacts at a collision with a metal were 1.6 decades off, too high in 12, which passes (rev-vdW-DF2 was 1.0 decades off, too high in 10, and passes). The 43 full layers' densities were 27% off, which misses. On metals the outcome was right for 42 of 43 molecules that react on heating, and 18 of 27 that leave whole, which misses. Another 5 of its slowest cases hadn't ended. No rate was checked for a precursor of Mo, Ru or Hf, on a native oxide, or for any precursor on a layer.", "In r²SCAN+rVV10, 39 bound states moved by 0.02 eV on average (1% of the binding), and by 0.2 eV at most. The tops of 34 fastest reactions moved by 0.11 eV (11% of the barrier): four were lower by 0.1 to 0.5 eV, and three were higher, the worst by 0.8 and 1.2 eV. Once a slower reaction's top fell by 0.5 eV, which made it the fastest. Both searches share their potentials and their rules for sites, so they can miss the same path.", "Outside the rates, energies are electronic ones, extrapolated to no smearing, with no zero-point, thermal or entropy terms and no spin–orbit coupling. They hold for this slab and coverage, and the slab's size wasn't varied for this case.", "The face is one ideal slab, without steps, defects or impurities other than any that its description names, and it carries one such molecule in each cell.", "These are calculated steps on ideal slabs, and no forecast of whether or where a film grows, even where the methods agree. A rule that we built on such steps called 22 of 50 published cases of selective deposition rightly (44%), where always saying “no selectivity” gets 25."], "binding": {"value": {"quantity": "adsorption energy, which is negative where it binds. With its sign turned it's the barrier to desorption, if none lies in the way of adsorption", "eV": {"r²SCAN+rVV10": -2.26, "HSE06-D3(BJ)": -2.77, "optB88-vdW": -2.1, "rev-vdW-DF2": -1.84, "ωB97M-V": -2.44}, "agreement": "The slab's 5 methods with dispersion agree on the sign, and span 0.93 eV, or 41% of r²SCAN+rVV10's value."}, "relaxed_poses_above_the_lowest_in_r²SCAN+rVV10_eV": "0.00, 0.19, 0.19, 0.36, 0.57, 0.57. These are the relaxations' own energies, before any search for a lower magnetic state.", "held_by": "2 bonds between its Hf and the face's O and 1 bond between its I and the face's Ti", "shortest_distances_Å": {"its Hf to the face's O": 2.13, "its I to the face's Ti": 2.94}, "its_most_stretched_bond": "Hf–I, by 15%", "states": {"the surface alone": {"bonded_neighbours_Å": {"O71": "Ti43 1.76, Ti100 1.91", "O115": "H116 0.96, Ti100 1.81"}, "bader_charges_e": {"O71": -1.11, "O115": -1.13}, "gap_eV": {"r²SCAN+rVV10": 3.22, "HSE06-D3(BJ)": 4.4}, "band_edges_from_the_vacuum_eV": {"r²SCAN+rVV10": {"highest_filled": -7.82, "lowest_empty": -4.6}, "HSE06-D3(BJ)": {"highest_filled": -8.55, "lowest_empty": -4.15}}, "dipole_e_Å": 0.3}, "the free molecule": {"bonded_neighbours_Å": {"Hf118": "I121 2.66, I120 2.66, I122 2.66, I119 2.66"}, "bader_charges_e": {"Hf118": 2.0}, "homo_lumo_gap_eV": {"r²SCAN+rVV10": 3.94, "HSE06-D3(BJ)": 4.58}}, "the bound molecule": {"bonded_neighbours_Å": {"O71": "Ti43 1.80, Ti100 2.11, Hf118 2.13", "O115": "H116 0.97, Ti100 1.95, Hf118 2.17", "Hf118": "O71 2.13, O115 2.17, I119 2.72, I120 2.74, I121 2.75, I122 3.06"}, "bader_charges_e": {"O71": -1.24, "O115": -1.24, "Hf118": 2.28, "sum over the atoms from the gas": 0.08}, "gap_eV": {"r²SCAN+rVV10": 1.24, "HSE06-D3(BJ)": 2.03}, "dipole_e_Å": -0.4}}, "vibrations": {"method": "r²SCAN+rVV10, harmonic, with imaginary wavenumbers written as negative", "moving_atoms": "HHfI4O2", "zero_point_energy_less_the_reactants_eV": 0.05, "wavenumbers_per_cm": [3765, 781, 688, 554, 495, 408, 384, 305, 197, 182, 180, 171, 110, 104, 82, 69, 62, 60, 51, 42, 39, 30, 24, 15]}, "positions_Å": "Ti43 -2.98 6.45 14.43; O71 -1.77 6.86 15.71; Ti100 -0.18 8.17 15.27; O115 -0.86 8.74 17.00; H116 -0.33 9.27 17.61; Hf118 -1.60 6.87 17.83; I119 -4.16 7.73 18.20; I120 -0.48 7.74 20.18; I121 -2.02 4.20 18.37; I122 1.18 6.09 16.84"}, "reactions": [{"sort": "exchange of its I with the face's O–H", "equation": "O–H* + HfI₄ → O–HfI₃* + HI", "reacting_bonds": {"where_the_path's_search_began": "at an O atom bonded to two Ti, with the proton of a neighbour, an OH bonded to two Ti", "bonds_to_form": ["H117–I122", "Hf118–O71"], "bonds_to_break": ["O50–H117"], "bonds_free_to_break_or_stay": ["Hf118–I122"]}, "outcome": "One saddle was found on the path.", "values": [{"quantity": "barrier, from the bound molecule to the highest saddle", "eV": {"r²SCAN+rVV10": 0.65, "HSE06-D3(BJ)": 0.7, "optB88-vdW": 0.54, "rev-vdW-DF2": 0.55, "ωB97M-V": 0.77}, "agreement": "The slab's 5 methods with dispersion span 0.23 eV, or 35% of r²SCAN+rVV10's value."}, {"quantity": "energy of the highest saddle, from the reactants apart", "eV": {"r²SCAN+rVV10": -1.61, "HSE06-D3(BJ)": -2.07, "optB88-vdW": -1.56, "rev-vdW-DF2": -1.29, "ωB97M-V": -1.67}, "agreement": "The slab's 5 methods with dispersion agree on the sign, and span 0.78 eV, or 48% of r²SCAN+rVV10's value."}, {"quantity": "reaction energy with all the products on the surface, from the reactants apart", "eV": {"r²SCAN+rVV10": -1.79, "HSE06-D3(BJ)": -2.27, "optB88-vdW": -1.78, "rev-vdW-DF2": -1.49, "ωB97M-V": -1.97}, "agreement": "The slab's 5 methods with dispersion agree on the sign, and span 0.78 eV, or 44% of r²SCAN+rVV10's value."}, {"quantity": "reaction energy with the by-product in the gas, from the reactants apart", "eV": {"r²SCAN+rVV10": -1.26, "HSE06-D3(BJ)": -1.63, "optB88-vdW": -1.26, "rev-vdW-DF2": -1.08, "ωB97M-V": -1.43}, "agreement": "The slab's 5 methods with dispersion agree on the sign, and span 0.55 eV, or 44% of r²SCAN+rVV10's value."}, {"quantity": "desorption energy of the by-product, which includes the surface's relaxation afterwards, with no barrier searched for", "eV": {"r²SCAN+rVV10": 0.52, "HSE06-D3(BJ)": 0.64, "optB88-vdW": 0.53, "rev-vdW-DF2": 0.41, "ωB97M-V": 0.54}, "agreement": "The slab's 5 methods with dispersion agree on the sign, and span 0.23 eV, or 44% of r²SCAN+rVV10's value."}], "states": [{"state": "the path's start", "is": "a minimum", "energy_eV": -2.26, "lengths_Å": {"H117–I122": 2.83, "Hf118–O71": 2.13, "O50–H117": 0.97, "Hf118–I122": 3.06}, "bonded_neighbours_Å": {"O50": "H117 0.97, Ti55 1.92, Ti100 2.06", "O71": "Ti43 1.81, Ti100 2.11, Hf118 2.13", "H117": "O50 0.97", "Hf118": "O71 2.13, O115 2.17, I119 2.72, I120 2.74, I121 2.75, I122 3.06", "I122": "Ti100 2.95, Hf118 3.06"}, "bader_charges_e": {"O50": -1.24, "O71": -1.24, "H117": 0.62, "Hf118": 2.28, "I122": -0.56, "sum over the atoms from the gas": 0.08}, "gap_eV": {"r²SCAN+rVV10": 1.24, "HSE06-D3(BJ)": 2.02}, "dipole_e_Å": -0.4, "other_bonds_since_the_reactants": "Ti100–I122 and O115–Hf118 formed"}, {"state": "the saddle", "is": "a saddle", "energy_eV": -1.61, "lengths_Å": {"H117–I122": 1.74, "Hf118–O71": 2.1, "O50–H117": 1.52, "Hf118–I122": 3.37}, "angles_deg": {"O50–H117–I122": 156, "Hf118–I122–H117": 95, "I122–Hf118–O71": 74}, "imaginary_wavenumber_per_cm": 307, "bonded_neighbours_Å": {"O50": "Ti55 1.82, Ti100 1.92", "O71": "Ti43 1.84, Ti100 2.09, Hf118 2.10", "H117": "I122 1.74", "Hf118": "O71 2.10, O115 2.11, I119 2.69, I121 2.75, I120 2.75, I122 3.37", "I122": "H117 1.74, Ti100 3.30, Hf118 3.37"}, "bader_charges_e": {"O50": -1.13, "O71": -1.25, "H117": 0.2, "Hf118": 2.29, "I122": -0.18}, "gap_eV": {"r²SCAN+rVV10": 1.68, "HSE06-D3(BJ)": 2.49}, "dipole_e_Å": -0.14, "other_bonds_since_the_reactants": "Ti100–I122 and O115–Hf118 formed"}, {"state": "the path's end", "is": "a minimum", "energy_eV": -1.79, "lengths_Å": {"H117–I122": 1.64, "Hf118–O71": 2.09, "O50–H117": 2.95, "Hf118–I122": 3.42}, "bonded_neighbours_Å": {"O50": "Ti55 1.78, Ti100 1.86", "O71": "Ti43 1.84, Ti100 2.10, Hf118 2.09", "H117": "I122 1.64", "Hf118": "O115 2.08, O71 2.09, I119 2.68, I121 2.75, I120 2.76, I122 3.42", "I122": "H117 1.64, Hf118 3.42"}, "bader_charges_e": {"O50": -1.1, "O71": -1.25, "H117": 0.03, "Hf118": 2.29, "I122": 0.04}, "gap_eV": {"r²SCAN+rVV10": 1.83, "HSE06-D3(BJ)": 2.64}, "dipole_e_Å": -0.05, "other_bonds_since_the_reactants": "O115–Hf118 formed"}, {"state": "the surface after the step", "is": "a minimum", "lengths_Å": {"Hf118–O71": 2.11}, "bonded_neighbours_Å": {"O50": "Ti55 1.79, Ti100 1.83", "O71": "Ti43 1.84, Ti100 2.09, Hf118 2.11", "Hf118": "O115 2.05, O71 2.11, I121 2.69, I119 2.70, I120 2.75"}, "bader_charges_e": {"O50": -1.09, "O71": -1.25, "Hf118": 2.29}, "gap_eV": {"r²SCAN+rVV10": 1.88, "HSE06-D3(BJ)": 2.7}, "band_edges_from_the_vacuum_eV": {"r²SCAN+rVV10": {"highest_filled": -6.84, "lowest_empty": -4.96}, "HSE06-D3(BJ)": {"highest_filled": -7.23, "lowest_empty": -4.53}}, "dipole_e_Å": 0.0, "other_bonds_since_the_reactants": "O115–Hf118 formed"}, {"state": "the leaving gas", "is": "a molecule of HI", "lengths_Å": {"H117–I122": 1.61}, "bonded_neighbours_Å": {"H117": "I122 1.61", "I122": "H117 1.61"}, "bader_charges_e": {"H117": -0.06, "I122": 0.06}, "homo_lumo_gap_eV": {"r²SCAN+rVV10": 5.62, "HSE06-D3(BJ)": 6.2}}], "vibrations_at_its_top": {"method": "r²SCAN+rVV10, harmonic, with imaginary wavenumbers written as negative", "moving_atoms": "H2HfI4O3", "zero_point_energy_less_the_reactants_eV": -0.11, "wavenumbers_per_cm": [3794, 1244, 807, 730, 678, 609, 564, 543, 469, 461, 400, 317, 292, 196, 188, 181, 170, 124, 103, 70, 68, 60, 55, 49, 41, 36, 30, 23, 16, -252]}, "positions_Å": {"the saddle": "Ti43 -2.94 6.44 14.42; O50 0.62 6.96 13.89; Ti55 1.50 7.27 12.33; O71 -1.68 6.85 15.69; Ti100 -0.16 8.19 15.14; O115 -0.69 8.61 17.02; H117 1.13 6.14 15.07; Hf118 -1.60 6.87 17.78; I119 -4.07 7.82 18.26; I120 -0.22 7.46 20.09; I121 -1.99 4.19 18.27; I122 1.42 5.77 16.75", "the surface after the step": "Ti43 -2.94 6.44 14.40; O50 0.55 6.97 13.81; Ti55 1.50 7.26 12.32; O71 -1.69 6.86 15.68; Ti100 -0.11 8.10 15.09; O115 -0.33 8.20 17.12; Hf118 -1.52 6.67 17.78; I119 -4.19 6.74 18.20; I120 -0.68 7.43 20.28; I121 -0.43 4.21 17.66"}}, {"sort": "scission of its Hf–I bond", "equation": "HfI₄ → HfI₃* + I*", "reacting_bonds": {"where_the_path's_search_began": "with the molecule's Hf brought to an OH bonded to one Ti, and its I to a Ti atom bonded to four O, across the bond between those", "bonds_to_form": ["Hf118–O109", "I122–Ti67"], "bonds_to_break": ["Hf118–I122"], "bonds_free_to_break_or_stay": ["O109–Ti67"]}, "outcome": "One saddle was found on the path.", "doubts": ["Some of these results are doubtful; see the notes after them."], "values": [{"quantity": "barrier, from the bound molecule to the highest saddle", "eV": {"r²SCAN+rVV10": 0.8, "HSE06-D3(BJ)": 1.01, "optB88-vdW": 0.77, "rev-vdW-DF2": 0.76, "ωB97M-V": 0.95}, "agreement": "The slab's 5 methods with dispersion span 0.25 eV, or 31% of r²SCAN+rVV10's value."}, {"quantity": "energy of the highest saddle, from the reactants apart", "eV": {"r²SCAN+rVV10": -1.46, "HSE06-D3(BJ)": -1.76, "optB88-vdW": -1.33, "rev-vdW-DF2": -1.08, "ωB97M-V": -1.5}, "agreement": "The slab's 5 methods with dispersion agree on the sign, and span 0.68 eV, or 47% of r²SCAN+rVV10's value."}, {"quantity": "reaction energy with all the products on the surface, from the reactants apart", "eV": {"r²SCAN+rVV10": -1.72, "HSE06-D3(BJ)": -2.06, "optB88-vdW": -1.57, "rev-vdW-DF2": -1.34, "ωB97M-V": -1.71}, "agreement": "The slab's 5 methods with dispersion agree on the sign, and span 0.72 eV, or 42% of r²SCAN+rVV10's value."}], "states": [{"state": "the saddle", "is": "a saddle", "energy_eV": -1.46, "lengths_Å": {"Hf118–O109": 2.04, "I122–Ti67": 2.74, "Hf118–I122": 3.89, "O109–Ti67": 2.08}, "angles_deg": {"I122–Hf118–O109": 58, "Ti67–O109–Hf118": 100, "Hf118–I122–Ti67": 54, "O109–Ti67–I122": 85}, "imaginary_wavenumber_per_cm": 21, "bonded_neighbours_Å": {"Ti67": "O24 1.82, O74 1.89, O38 2.01, O109 2.08, O92 2.16, I122 2.74", "O109": "H110 0.96, Hf118 2.04, Ti67 2.08", "Hf118": "O109 2.04, O38 2.07, I121 2.70, I119 2.74, I120 2.81", "I122": "Ti67 2.74"}, "bader_charges_e": {"Ti67": 2.25, "O109": -1.27, "Hf118": 2.32, "I122": -0.54, "sum over the atoms from the gas": 0.2}, "gap_eV": {"r²SCAN+rVV10": 1.39, "HSE06-D3(BJ)": 2.21}, "dipole_e_Å": -0.07, "other_bonds_since_the_reactants": "Ti28–I120, O38–Hf118, Ti67–O92 and Ti100–I119 formed"}, {"state": "the path's end", "is": "a minimum", "energy_eV": -1.72, "lengths_Å": {"Hf118–O109": 2.05, "I122–Ti67": 2.66, "Hf118–I122": 4.35, "O109–Ti67": 2.06}, "bonded_neighbours_Å": {"Ti67": "O24 1.84, O74 1.94, O38 2.00, O109 2.06, O92 2.17, I122 2.66", "O109": "H110 0.96, Hf118 2.05, Ti67 2.06", "Hf118": "O109 2.05, O38 2.12, O89 2.17, I121 2.77, I119 2.81, I120 2.87", "I122": "Ti67 2.66"}, "bader_charges_e": {"Ti67": 2.24, "O109": -1.28, "Hf118": 2.4, "I122": -0.47, "sum over the atoms from the gas": 0.3}, "gap_eV": {"r²SCAN+rVV10": 1.28, "HSE06-D3(BJ)": 2.06}, "dipole_e_Å": -0.34, "other_bonds_since_the_reactants": "Ti28–I120, O38–Hf118, Ti67–O92, O89–Hf118 and Ti100–I119 formed, and O11–Ti79 parted"}], "notes_on_the_results": {"doubts": ["By the path's end, O11–Ti79 parted too. The energies include that."]}}], "rates": {"about": "Rates are by transition-state theory, from each named method's energies on r²SCAN+rVV10's structures, with a value for each temperature. The spread is the range of the methods' logarithms. rev-vdW-DF2 and optB88-vdW are close kin, so their agreement shows little. Gases are ideal, with their translation, rigid rotation, symmetry number and spin. Calculated vibrations are r²SCAN+rVV10's harmonic ones, of the whole molecule and of the surface's light atoms that it engages. A small imaginary one counts as real, and any under 50 cm⁻¹ is raised to that. Estimated vibrations come from a rule of ours, which turns a gas's rigid motions into soft vibrations and is fitted to calculated ones, so their prefactors are only typical ones. On 919 calculated states, most of them outside that fit, it misses the free energy's thermal part by 12% on average (about 13-fold in a rate at 280 °C), and by far more with bulky ligands, so it's shifted to match a like calculated state where there is one. Every site is taken to cover 0.2 nm², to match the calculated one, to ignore its neighbours and to trap each molecule that strikes it while it's empty. Desorption follows from that by detailed balance. “At once” marks a constant over kT/h, about 10¹³ s⁻¹, where this theory fails and no spread is given. A reaction's rate is how fast an unreacted site is converted for good, if that were its only reaction. A product can fall back until its by-product leaves, or until a further step uses it up, which is assumed to take a second. Only the time that a site spends unreacted is counted, so a rate can exceed that step's. The rate includes the wait for a molecule, so it can't exceed the collisions, and methods that all reach that limit may still differ on the barrier. Tunnelling, other conformers and a weakly bound molecule's free gliding are left out, so the spread isn't the whole error. These are single steps on an ideal face, and not rates of growth.", "celsius": [150, 250, 350, 450], "gas_pressure_Pa": 10, "log10_collisions_with_a_site_per_second": [4.0, 3.9, 3.9, 3.9], "the_whole_molecule": {"vibrations": "calculated", "entropy_of_adsorption_J_per_mol_K_at_250_C_and_1_bar": -208, "desorption": {"log10_prefactor_per_second_at_250_C": 18.6, "arrhenius_activation_energy_eV_at_250_C": {"r²SCAN+rVV10": 2.13, "rev-vdW-DF2": 1.72, "optB88-vdW": 1.98, "HSE06-D3(BJ)": 2.65, "ωB97M-V": 2.32}, "log10_rate_constant_per_second": {"r²SCAN+rVV10": [-6.8, -2.0, 1.3, 3.7], "rev-vdW-DF2": [-1.9, 2.0, 4.7, 6.6], "optB88-vdW": [-5.0, -0.5, 2.6, 4.8], "HSE06-D3(BJ)": [-13.0, -6.9, -2.8, 0.1], "ωB97M-V": [-9.1, -3.8, -0.2, 2.4], "spread": [11.1, 8.9, 7.5, 6.5]}}, "log10_share_of_sites_taken_if_it_did_not_react": {"r²SCAN+rVV10": [0.0, 0.0, 0.0, -0.2], "rev-vdW-DF2": [0.0, 0.0, -0.8, -2.7], "optB88-vdW": [0.0, 0.0, 0.0, -0.9], "HSE06-D3(BJ)": [0.0, 0.0, 0.0, 0.0], "ωB97M-V": [0.0, 0.0, 0.0, 0.0], "spread": [0.0, 0.0, 0.8, 2.7]}}, "reactions": [{"equation": "O–H* + HfI₄ → O–HfI₃* + HI", "vibrations": "calculated", "over_its_transition_state_from_the_bound_molecule": {"log10_prefactor_per_second_at_250_C": 12.9, "arrhenius_activation_energy_eV_at_250_C": {"r²SCAN+rVV10": 0.5, "rev-vdW-DF2": 0.4, "optB88-vdW": 0.4, "HSE06-D3(BJ)": 0.55, "ωB97M-V": 0.63}, "log10_rate_constant_per_second": {"r²SCAN+rVV10": [6.9, 8.0, 8.8, 9.4], "rev-vdW-DF2": [8.1, 9.0, 9.6, 10.1], "optB88-vdW": [8.2, 9.1, 9.7, 10.1], "HSE06-D3(BJ)": [6.3, 7.6, 8.4, 9.0], "ωB97M-V": [5.4, 6.8, 7.8, 8.5], "spread": [2.8, 2.3, 1.9, 1.6]}}, "log10_reverse_rate_constant_per_second": {"r²SCAN+rVV10": [10.7, 11.0, 11.2, 11.4], "rev-vdW-DF2": [10.5, 10.8, 11.1, 11.2], "optB88-vdW": [10.1, 10.6, 10.8, 11.0], "HSE06-D3(BJ)": [10.5, 10.8, 11.1, 11.2], "ωB97M-V": [9.2, 9.8, 10.2, 10.5], "spread": [1.5, 1.2, 1.0, 0.9]}, "desorption_of_its_by_product": {"log10_prefactor_per_second_at_250_C": 15.3, "arrhenius_activation_energy_eV_at_250_C": {"r²SCAN+rVV10": 0.44, "rev-vdW-DF2": 0.33, "optB88-vdW": 0.44, "HSE06-D3(BJ)": 0.55, "ωB97M-V": 0.46}, "log10_rate_constant_per_second": {"r²SCAN+rVV10": [10.0, 11.0, 11.7, 12.2], "rev-vdW-DF2": [11.3, 12.1, 12.6, 12.9], "optB88-vdW": [10.0, 11.0, 11.7, 12.1], "HSE06-D3(BJ)": [8.7, 9.9, 10.8, 11.4], "ωB97M-V": [9.8, 10.8, 11.5, 12.0], "spread": [2.6, 2.2, 1.8, 1.5]}}, "log10_chance_that_a_colliding_molecule_reacts_before_it_leaves": {"r²SCAN+rVV10": [0.0, 0.0, 0.0, 0.0], "rev-vdW-DF2": [0.0, 0.0, 0.0, 0.0], "optB88-vdW": [0.0, 0.0, 0.0, 0.0], "HSE06-D3(BJ)": [0.0, 0.0, 0.0, 0.0], "ωB97M-V": [0.0, 0.0, 0.0, 0.0], "spread": [0.0, 0.0, 0.0, 0.0]}, "log10_rate_per_site_per_second_if_it_were_the_only_reaction": {"r²SCAN+rVV10": [4.0, 3.9, 3.9, 3.9], "rev-vdW-DF2": [4.0, 3.9, 3.9, 3.9], "optB88-vdW": [4.0, 3.9, 3.9, 3.9], "HSE06-D3(BJ)": [3.9, 3.9, 3.9, 3.9], "ωB97M-V": [4.0, 3.9, 3.9, 3.9], "spread": [0.1, 0.0, 0.0, 0.0]}}, {"equation": "HfI₄ → HfI₃* + I*", "note": "By r²SCAN+rVV10 at 150 °C its product mostly falls back, so its rate rests on the assumed further step, and would be higher if that is quicker.", "vibrations": "calculated and estimated", "over_its_transition_state_from_the_bound_molecule": {"log10_prefactor_per_second_at_250_C": 12.5, "log10_rate_constant_per_second": {"r²SCAN+rVV10": [3.1, 4.9, 6.1, 7.0], "rev-vdW-DF2": [3.6, 5.3, 6.5, 7.3], "optB88-vdW": [3.4, 5.2, 6.3, 7.2], "HSE06-D3(BJ)": [0.6, 2.8, 4.4, 5.5], "ωB97M-V": [1.3, 3.5, 4.9, 6.0], "spread": [3.0, 2.5, 2.1, 1.8]}}, "log10_rate_per_site_per_second_if_it_were_the_only_reaction": {"r²SCAN+rVV10": [-6.3, -5.2, -4.5, -4.2], "rev-vdW-DF2": [-6.0, -4.9, -5.1, -6.4], "optB88-vdW": [-6.3, -5.2, -4.5, -4.8], "HSE06-D3(BJ)": [-8.4, -6.9, -5.9, -5.2], "ωB97M-V": [-8.7, -7.1, -6.1, -5.4], "spread": [2.7, 2.2, 1.6, 2.2]}}]}, "notes_on_the_results": {"doubts": ["This is one patch of 1.5 nm² of one glass, whose sites differ from each other and from other patches'. It has a hollow about 5 Å deep. In r²SCAN+rVV10 its three water molecules gain 1.35, 1.05 and 0.44 eV in turn, so the last is too weakly bound to stay even in moist air, and the second would probably desorb in a hot, dry reactor."]}, "run_times": ["placing of the adsorbate's starts, by geometry alone: 2 s on 4 vCPUs (Intel Xeon).", "relaxations with a learned potential, and not DFT, 2 runs (122 atoms): 3 to 32 s each on one shared H100.", "anneals by molecular dynamics, and relaxations with a learned potential, and not DFT, 3 runs (120 to 122 atoms): 26 to 92 s each on one shared H100.", "search for poses with the learned potential PET-MAD-S 1.6.0 and D3 (122 atoms): 968 s on 16 vCPUs (AMD EPYC).", "r²SCAN+rVV10 relaxation, with the learned potential PET-MAD choosing the steps, 11 runs (117 to 122 atoms): 47 to 235 s each on 16 vCPUs (AMD EPYC, Intel Xeon).", "r²SCAN+rVV10 single point, with a search for lower electronic states, 12 runs (117 to 122 atoms): 91 to 871 s each on 16 vCPUs (AMD EPYC, Intel Xeon).", "r²SCAN+rVV10 relaxation of a molecule in the DFT code, with the learned potential PET-MAD choosing the steps, 2 runs (2 to 5 atoms): 11 to 18 s each on 8 vCPUs (AMD EPYC).", "r²SCAN+rVV10 single point of a molecule in the DFT code, with a search for lower electronic states, 2 runs (2 to 5 atoms): 18 to 34 s each on 8 vCPUs (AMD EPYC).", "search for the step's paths with the learned potential PET-MAD and D3(BJ), 2 runs (122 atoms): 2,783 to 3,135 s each on 32 vCPUs (AMD EPYC).", "first guesses at the step's saddles with the learned potential PET-MAD and D3(BJ), 2 runs (122 atoms): 365 to 366 s each on 16 vCPUs (AMD EPYC).", "searches for saddles and their ends with a learned potential, and not DFT, 6 runs (122 atoms): 21 to 242 s each on one shared H100.", "turning groups about their bonds, with no energies, 2 runs: 2 s each on 4 vCPUs (AMD EPYC).", "checks of the proposed structures with the learned potential PET-MAD and D3(BJ), 2 runs (122 atoms): 422 to 720 s each on 8 vCPUs (AMD EPYC).", "r²SCAN+rVV10 search for saddles and their ends in the DFT code, with the learned potential PET-MAD choosing the steps, 2 runs (122 atoms): 692 to 1,857 s each on 32 vCPUs (AMD EPYC, Intel Xeon).", "rev-vdW-DF2 single point of a molecule in the DFT code, with a search for lower electronic states, 2 runs (2 to 5 atoms): 20 to 30 s each on 8 vCPUs (AMD EPYC, Intel Xeon).", "optB88-vdW single point of a molecule in the DFT code, with a search for lower electronic states, 2 runs (2 to 5 atoms): 29 to 61 s each on 8 vCPUs (Intel Xeon).", "HSE06-D3(BJ) single point of a molecule in the DFT code, with a search for lower electronic states (5 atoms): 12 s on one H200.", "ωB97M-V single point of a molecule in the DFT code, with a search for lower electronic states (5 atoms): 14 s on one H200.", "rev-vdW-DF2 single point, with a search for lower electronic states, 2 runs (117 to 122 atoms): 44 to 91 s each on 16 vCPUs (AMD EPYC).", "optB88-vdW single point, with a search for lower electronic states, 2 runs (117 to 122 atoms): 42 to 192 s each on 16 vCPUs (AMD EPYC, Intel Xeon).", "HSE06-D3(BJ) single point, with a search for lower electronic states (117 atoms): 24 s on one H200.", "ωB97M-V single point, with a search for lower electronic states (117 atoms): 45 s on one H200.", "rev-vdW-DF2 single points on 3 structures in the DFT code, with a search for lower electronic states (122 atoms): 256 s on 16 vCPUs (AMD EPYC).", "optB88-vdW single points on 3 structures in the DFT code, with a search for lower electronic states (122 atoms): 183 s on 16 vCPUs (AMD EPYC).", "HSE06-D3(BJ) single points on 3 structures in the DFT code, with a search for lower electronic states (122 atoms): 1,852 s on 16 vCPUs (Intel Xeon).", "ωB97M-V single points on 3 structures in the DFT code, with a search for lower electronic states (122 atoms): 5,243 s on 16 vCPUs (AMD EPYC).", "HSE06-D3(BJ) single point of a molecule in the DFT code, with a search for lower electronic states (2 atoms): 34 s on 8 vCPUs (Intel Xeon).", "ωB97M-V single point of a molecule in the DFT code, with a search for lower electronic states (2 atoms): 121 s on 8 vCPUs (Intel Xeon).", "rev-vdW-DF2 single points on 4 structures in the DFT code, with a search for lower electronic states (122 atoms): 210 s on 16 vCPUs (AMD EPYC).", "optB88-vdW single points on 4 structures in the DFT code, with a search for lower electronic states (122 atoms): 329 s on 16 vCPUs (AMD EPYC).", "HSE06-D3(BJ) single points on 4 structures in the DFT code, with a search for lower electronic states (122 atoms): 84 s on one H100.", "ωB97M-V single points on 4 structures in the DFT code, with a search for lower electronic states (122 atoms): 209 s on one H100.", "r²SCAN+rVV10 force constants by finite differences in the DFT code, 11 runs (117 to 122 atoms): 206 to 1,881 s each on 16 vCPUs (AMD EPYC, Intel Xeon).", "r²SCAN+rVV10 force constants by finite differences in the DFT code, 2 runs (2 to 5 atoms): 39 to 134 s each on 8 vCPUs (AMD EPYC, Intel Xeon).", "HSE06-D3(BJ) single point, with a search for lower electronic states (122 atoms): 461 s on 16 vCPUs (AMD EPYC).", "ωB97M-V single point, with a search for lower electronic states (122 atoms): 2,371 s on 16 vCPUs (Intel Xeon)."]}